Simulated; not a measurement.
{"formula": "CrCo5P", "space_group": "P4/mmm", "property": "magnetic ground state among collinear orders", "method": {"name": "r²SCAN", "program": "dft", "known_error": "On metals of V to Ni other than oxides and halides in our tests, it told rightly whether a magnet has a net moment or is an antiferromagnet in 82 of 96, made strong magnets' net moments 14% too large on average, and gave moments to 13 of 22 that have no magnetic order. Its competing phases and elements may have used any of our builds. Put on one zero, their energies agreed within 0.13 meV per atom in nine of ten, but about one magnetic run in fifty ended in another state."}, "notes": ["The moments are spins alone, and a site's is that within a sphere whose radius is about 0.4 of its atom's shortest bond.", "A label such as Co1 counts that element's sites, in the structure's order.", "Moments that are too large can reverse the polarisation's sign, as they do in iron.", "r²SCAN puts the magnetic metals Cr, Fe and Co too low in energy beside many of their compounds, so one that has been made can seem unstable, most of all where that element is among its competing phases.", "In our tests r²SCAN made most magnetic metals' net moments too large, a few by over half. A weak moment can be several times too large, and even a large one may not be real."], "caution": "Some of these results are doubtful; see the notes after them.", "values": {"magnetic_order": "ferrimagnetic", "kind_of_order_is_decided_in_this_method": false, "net_moment_μB_per_formula_unit": 1.86, "magnetisation_T": 0.28, "site_moments_μB": {"Cr": -2.25, "Co1": 1.66, "Co2": 0.74, "P": -0.04}, "spin_polarisation_at_fermi_level_percent": -83, "list_of_orders": [{"order": "the ground state's order (spins opposed in all of the Co2–Cr pairs at 2.46 Å, all of the Co1–Cr pairs at 2.54 Å, none of the Co2–Co2 pairs at 2.60 Å and none of the Cr–Cr pairs at 5.98 Å)", "energy_meV_per_magnetic_atom": 0}, {"order": "spins opposed in all of the Co2–Cr pairs at 2.46 Å, all of the Co1–Cr pairs at 2.54 Å, all of the Co2–Co2 pairs at 2.60 Å and all of the Cr–Cr pairs at 5.98 Å (1.0 to 1.7 μB on Co)", "energy_meV_per_magnetic_atom": 8.4}, {"order": "spins opposed in all of the Co2–Cr pairs at 2.46 Å, all of the Co1–Cr pairs at 2.54 Å, all of the Co2–Co2 pairs at 2.60 Å and all of the Cr–Cr pairs at 5.98 Å (1.0 to 1.6 μB on Co)", "energy_meV_per_magnetic_atom": 8.4}]}, "structure": {"cell": {"a": 3.589, "c": 5.978}, "sites": [["Cr", "1a", 0, 0, 0], ["Co", "1c", 0.5, 0.5, 0], ["Co", "4i", 0, 0.5, 0.2822], ["P", "1d", 0.5, 0.5, 0.5]], "relaxed_in": "r²SCAN", "starting_structure": "a calculated one from the Alexandria database"}, "ground_state": {"method": "r²SCAN", "program": "dft", "energy_above_hull_meV_per_atom": 226}, "notes_on_the_results": {"notes": ["By their coarse meshes of k-points, the list's energies can be several meV off.", "The polarisation is averaged over about 0.1 eV, and is negative since it favours the minority spin.", "The magnetic order is undecided, since the lowest states are too close to rank with confidence. One of them has opposed spins and no net moment, and the values are for another. Spins are opposed in all of the Co2–Cr pairs at 2.46 Å and in all of the Co1–Cr pairs at 2.54 Å.", "This is the lowest state found from 23 collinear starts. The list's distances and energies, per Cr or Co atom, are from rougher runs with fewer k-points, on the structure relaxed from parallel spins. Some spins of a parallel start turned over by themselves, so there is no relaxed parallel state to compare with. The list leaves out further states, from +52 up."]}}